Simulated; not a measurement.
{"formula": "Ca2Ti2O5Br2", "space_group": "I4/mmm", "property": "band gap", "method": {"name": "HSE06, without phonons or spin–orbit coupling, but for the values that name the coupling", "program": "dft", "known_error": "In our tests on 25 oxides of early transition metals to which it gave 2 to 4 eV, HSE06 missed the measured gap, mostly an edge of absorption, by 0.4 eV on average, and was usually too wide."}, "notes": ["Coordinates of k are in the reciprocal axes of the conventional cell."], "values": {"band_gap_eV": 3.7, "gap_type": "indirect", "valence_top_at": "zone-boundary point k = (0.5, 0.5, 0.5)", "conduction_bottom_at": "zone-boundary point k = (0, 0, 1)", "least_direct_gap_eV": 3.75, "least_direct_gap_at": "Γ", "band_gap_with_spin_orbit_eV": 3.7}, "structure": {"cell": {"a": 3.739, "c": 26.306}, "sites": [["Ca", "4e", 0, 0, 0.358], ["Ti", "4e", 0, 0, 0.0681], ["O", "2a", 0, 0, 0], ["O", "8g", 0, 0.5, 0.0883], ["Br", "4e", 0, 0, 0.1958]], "relaxed_in": "r²SCAN+rVV10", "starting_structure": "a calculated one from the Alexandria database"}, "ground_state": {"method": "r²SCAN+rVV10", "program": "dft", "energy_above_hull_meV_per_atom": 18, "band_gap_eV": 2.5, "magnetic_order": "none"}, "notes_on_the_results": {"notes": ["Spin–orbit coupling doesn't change the gap in r²SCAN on this structure, and so is taken not to change HSE06's."]}, "run_times": {"this_property": ["HSE06 single point with band energies (11 atoms, 49 k-points, bands at 6 k-points): 11 s on 16 vCPUs (Intel Xeon).", "r²SCAN single point, 2 runs (11 atoms): 4 s (49 k-points) and 7 s (200 k-points) on 4 vCPUs (AMD EPYC).", "r²SCAN single point with band energies, 2 runs (11 atoms, 49 k-points): 5 s (bands at 13 k-points) and 11 s (bands at 48 k-points) on 4 vCPUs (AMD EPYC).", "r²SCAN+SOC single point with band energies (11 atoms, 49 k-points, with a search for the band edges over many further k-points): 16 s on 16 vCPUs (Intel Xeon).", "Together these used 9.0 vCPU-minutes.", "Of these, the runs added for a study of the band edges with spin–orbit coupling (methods run: r²SCAN, r²SCAN+SOC) used 6.1 vCPU-minutes.", "A calculation may also rest on runs that weren't added for it."]}}